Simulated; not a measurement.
{"title": "Infrared bands before and after a step. Si₂H₆(g) → SiH₃* + SiH₃*, at the two atoms of one dimer (bare Ge and bare Ge) on otherwise H-covered Ge(001)-2×1", "sort": "dissociative adsorption", "process": "epitaxy on Ge from the vapour, or its doping, pretreatment or contamination", "equation": "Si₂H₆(g) → SiH₃* + SiH₃*", "surface": "H-covered Ge(001)-2×1: rows of dimers, eight to a cell. Each dangling bond bears H, except at the reacting site. The site is the two atoms of one dimer (Ge and Ge), which are bare. What it costs to uncover a site isn't counted. In the equation, * marks a group on the surface.", "molecules": ["disilane"], "series": [{"series": "dissociative adsorption, as the crystal changes (reaction: Si₂H₆(g) → SiH₃* + SiH₃*; face: (001)-2×1; cover of the other sites: H; site: the two atoms of one dimer)", "what_changes": "the crystal", "here": "Ge, at the two atoms of one dimer (bare Ge and bare Ge)"}, {"series": "dissociative adsorption, as the reaction changes (crystal: Ge; face: (001)-2×1; cover of the other sites: H; at the two atoms of one dimer (bare Ge and bare Ge))", "what_changes": "the reaction", "here": "Si₂H₆(g) → SiH₃* + SiH₃*"}, {"series": "dissociative adsorption, as the crystal changes (reaction: Si₂H₆(g) → SiH₃* + SiH₃*; face: (001)-2×1; cover of the other sites: H; strain: that of growth on Ge; at the two atoms of one dimer (bare Ge and bare Ge))", "what_changes": "the crystal", "here": "Ge"}, {"series": "dissociative adsorption, as the face changes (reaction: Si₂H₆(g) → SiH₃* + SiH₃*; crystal: Ge; cover of the other sites: H)", "what_changes": "the face", "here": "(001)-2×1, at the two atoms of one dimer (bare Ge and bare Ge)"}, {"series": "dissociative adsorption, as the cover of the other sites changes (reaction: Si₂H₆(g) → SiH₃* + SiH₃*; crystal: Ge; face: (001)-2×1; at the two atoms of one dimer (bare Ge and bare Ge))", "what_changes": "the cover of the other sites", "here": "H"}, {"series": "dissociative adsorption, as the site's atoms change (reaction: Si₂H₆(g) → SiH₃* + SiH₃*; crystal: Ge; face: (001)-2×1; cover of the other sites: H; site: the two atoms of one dimer)", "what_changes": "the site's atoms", "here": "at the two atoms of one dimer (bare Ge and bare Ge)"}], "method": {"structures": "The slab has 7 atomic layers, and was built at the bulk's r²SCAN+rVV10 lattice constants. Its lowest two layers are held, as is the underside's ending of H. The top's reconstruction and cover were chosen, and weren't tested against others. A learned potential (or in a few steps a rule) proposed the step's product, and r²SCAN+rVV10 in our DFT code relaxed it and the surface before the step. Lower forms may exist. The group at Si160 after the step was first turned by half a turn about its bond to Ge12, from the top of its torsion. The periodic cell is 16.00 by 16.00 Å at 90°, with about 10 Å of vacuum along z. For this record each method relaxed all but the 64 held atoms again, in that same cell, by our quasi-Newton optimiser on VASP's forces, to 0.015 eV/Å unless a doubt says otherwise.", "dft": "Plane-wave PAW DFT in VASP 6.6.1, with a cutoff of 520 eV, the single k-point (0.25, 0.25), Gaussian smearing of 0.02 eV, a dipole correction, and no spin unless a note says so. The slab's Ge has no semicore shells, but for some or all of the atoms that move. A value is r²SCAN+rVV10's unless it names another method.", "vibrations": "Each method's force constants are from central differences of its forces, at ±0.03 Å, or ±0.015 Å for an H on C, N, O, F or another H. Only the atoms whose positions are listed move: the added and the reacting groups, some other groups whose bond to H the step stretches, shortens or turns, and some of the atoms that hold them. The others are held in place, and atoms that a translation of the slab relates share their constants.", "bands": "A band gathers nearby modes with one assignment, and gives their summed intensity and their mean wavenumber, weighted by the intensities of r²SCAN+rVV10's modes. Another method's modes, and those with every moving H replaced by D, are matched by overlap, and left out where that is poor. Modes under 300 cm⁻¹ aren't given, nor the slab's own, nor most that are dark because like groups move out of phase. A band's coupling is the kinetic energy that the held neighbours would have as free masses, as a share of its own. It's stated from 4%, where the band is less sure, and the band is left out from 8%, or from 30% for a ligand's own motion. Some that are given still lie among the slab's own phonons, and would mix with them.", "assignments": "Our code makes the assignments, by each bond's share of the potential energy and the bends' kinetic energies. Shares are rough for bends, and for bonds in a ring or a bridge, so a name with a share under half is unsure too. “On” lists a group's bonded neighbours, and a dash says nothing of a bond's order. Symmetric and antisymmetric compare a bridge's bonds to like atoms, and otherwise the like bonds of the atom that is named first. A force constant is the Cartesian one between the bond's two atoms, along the bond, and not a valence one.", "intensities": "An intensity is the usual double-harmonic one, per mole of cells, for only the named directions of the field. The normal one is from the slope of the whole cell's dipole, so it includes the slab's screening, and is that for a field in the vacuum. That slope is found from the forces in fields of ±0.1 V/Å. The in-plane one sums both directions, from PBEsol's Born charges by perturbation theory, with no dipole correction. These are rough on so few k-points, and what their sum misses zero by is taken off the slab's own heavy atoms.", "anharmonicity": "“With anharmonicity” is an estimate for stretches of H, which takes each bond as a Morse oscillator whose exponent is from DFT's forces at ±0.06 Å, with one exponent for all of a carbon's H. It's rough for hydrogen-bonded groups."}, "known_errors": ["Against 31 measured bands of groups on semiconductors, r²SCAN+rVV10's wavenumbers (with anharmonicity for stretches of H, and otherwise harmonic) are a median 0.6% off, or 12 cm⁻¹, with 12 too high. 30 are within 6%, and the worst is 7% off. Of 23 differences of 20 cm⁻¹ or more between like bands, 23 have the right sign, and their median error is 30%. That passed our marks, which were a median of 2.5%, nine in ten within 6%, four signs in five, and differences to 50%.", "Intensities weren't checked on surfaces. In 21 measured bands of 8 small gases, r²SCAN+rVV10's are a median 18% off, and lie between 0.7 and 1.6 times the measured ones, which are themselves unsure by 10 to 20%.", "On 10 structures, letting one more shell of atoms move moved the bands above 1200 cm⁻¹ by a median of under 0.1% (at most 0.9%), and moved or split the lower ones by a median 0.7% (at most 7.4%). The former's intensities of over 10 km/mol changed by a median of under 1% (at most 87%).", "On 10 structures, a cutoff of 800 eV with finer grids (or on a metal a finer k-mesh and semicore shells) moved the bands above 1200 cm⁻¹ by a median 0.4% (at most 0.9%), and moved or split the lower ones by a median 0.2% (at most 2.1%). The former's intensities of over 10 km/mol changed by a median 3% (at most 25%).", "Wavenumbers are unscaled, and are for this one structure at rest, with its periodic images moving in phase. Overtones, Fermi resonances, line widths, temperature, other conformers and sites, and coupling to groups that are held are all left out."], "after_the_step": {"moving_atoms": "Ge₂Si₂H₆", "modes_given": "18 of 30", "bands": [{"assignment": "antisymmetric Si–H stretch of SiH₃ on Ge", "at": "Si159 Si160", "modes": 4, "harmonic_per_cm": {"r²SCAN+rVV10": 2214, "rev-vdW-DF2": 2148, "PBEsol": 2149}, "range_per_cm": [2211, 2217], "with_anharmonicity_per_cm": 2136, "harmonic_with_D_per_cm": 1600, "normal_intensity_km_per_mol": {"r²SCAN+rVV10": 15, "rev-vdW-DF2": 13, "PBEsol": 12}, "in_plane_intensity_km_per_mol": {"PBEsol": 330}, "bond_Å": {"r²SCAN+rVV10": 1.485, "rev-vdW-DF2": 1.496, "PBEsol": 1.499}, "force_constant_eV_per_Å2": 16.6}, {"assignment": "symmetric Si–H stretch of SiH₃ on Ge", "at": "Si159 Si160", "modes": 2, "harmonic_per_cm": {"r²SCAN+rVV10": 2196, "rev-vdW-DF2": 2129, "PBEsol": 2128}, "with_anharmonicity_per_cm": 2118, "harmonic_with_D_per_cm": 1562, "normal_intensity_km_per_mol": {"r²SCAN+rVV10": 39, "rev-vdW-DF2": 39, "PBEsol": 33}, "in_plane_intensity_km_per_mol": {"PBEsol": 78}, "bond_Å": {"r²SCAN+rVV10": 1.485, "rev-vdW-DF2": 1.496, "PBEsol": 1.499}, "force_constant_eV_per_Å2": 16.6}, {"assignment": "antisymmetric deformation of SiH₃ on Ge", "at": "Si159 Si160", "modes": 4, "harmonic_per_cm": {"r²SCAN+rVV10": 937, "rev-vdW-DF2": 904, "PBEsol": 887}, "range_per_cm": [934, 941], "harmonic_with_D_per_cm": 672, "normal_intensity_km_per_mol": {"r²SCAN+rVV10": 5.1, "rev-vdW-DF2": 5.7, "PBEsol": 3.0}, "in_plane_intensity_km_per_mol": {"PBEsol": 290}}, {"assignment": "umbrella of SiH₃ on Ge", "at": "Si159 Si160", "modes": 2, "harmonic_per_cm": {"r²SCAN+rVV10": 848, "rev-vdW-DF2": 818, "PBEsol": 795}, "range_per_cm": [842, 858], "by_field_per_cm": {"normal": 858, "in_plane": 842}, "harmonic_with_D_per_cm": 629, "normal_intensity_km_per_mol": {"r²SCAN+rVV10": 230, "rev-vdW-DF2": 210, "PBEsol": 190}, "in_plane_intensity_km_per_mol": {"PBEsol": 320}}, {"assignment": "rock of SiH₃ on Ge", "at": "Si159 Si160", "modes": 4, "harmonic_per_cm": {"r²SCAN+rVV10": 503, "rev-vdW-DF2": 478, "PBEsol": 471}, "range_per_cm": [494, 507], "harmonic_with_D_per_cm": 377, "normal_intensity_km_per_mol": {"r²SCAN+rVV10": 0.4, "rev-vdW-DF2": 0.5, "PBEsol": 0.2}, "in_plane_intensity_km_per_mol": {"PBEsol": 140}}, {"assignment": "Ge–Si stretch of SiH₃ on Ge", "at": "Si159 Si160", "modes": 2, "harmonic_per_cm": {"r²SCAN+rVV10": 347, "rev-vdW-DF2": 332, "PBEsol": 337}, "harmonic_with_D_per_cm": 334, "normal_intensity_km_per_mol": {"r²SCAN+rVV10": 0.0, "rev-vdW-DF2": 0.0, "PBEsol": 0.0}, "in_plane_intensity_km_per_mol": {"PBEsol": 1.9}, "bond_Å": {"r²SCAN+rVV10": 2.375, "rev-vdW-DF2": 2.393, "PBEsol": 2.379}, "force_constant_eV_per_Å2": 8.6}], "agreement": "rev-vdW-DF2's wavenumbers lie a mean 3.7% below r²SCAN+rVV10's, and it agrees on the order of 2 of 2 pairs of bands 20 to 200 cm⁻¹ apart. PBEsol's wavenumbers lie a mean 4.5% below r²SCAN+rVV10's, and it agrees on the order of 2 of 2 pairs of bands 20 to 200 cm⁻¹ apart.", "positions_Å": "Ge11 8.74 8.00 14.12; Ge12 11.25 8.00 14.12; Si159 7.92 7.99 16.35; Si160 12.10 7.99 16.33; H161 11.60 6.81 17.08; H162 13.59 7.94 16.29; H163 11.68 9.22 17.05; H164 8.38 6.77 17.05; H165 8.43 9.18 17.07; H166 6.44 8.02 16.34"}, "difference_spectrum": {"about": "r²SCAN+rVV10's harmonic spectrum of the moving groups alone, after the step less before, for a field along the normal, with Gaussian lines 20 cm⁻¹ wide at half height. These are its largest peaks above 1010 cm⁻¹ that come from the bands given, each as the km/mol of one line of the same height. A band that only shifts makes a loss beside a gain, though one of the two can be too low or too weak to be listed. Gases aren't included. Nor are any groups that were held, whose intensities can change by as much or more, as an adsorbate screens or turns them.", "peaks": [{"per_cm": 2198, "gain": 41, "mostly": "symmetric Si–H stretch of SiH₃ on Ge"}]}, "notes": ["No bands were calculated before the step, where the reacting site has only bare atoms."], "run_times": ["r²SCAN+rVV10 relaxation in VASP, after a rough warm-up in PBEsol (166 atoms): 2,787 s on 32 vCPUs (Intel Xeon).", "r²SCAN+rVV10 force constants and dipole derivatives by finite differences in VASP, after a rough warm-up in PBEsol, 3 runs (166 atoms): 7,092 to 14,115 s each on 32 vCPUs (AMD EPYC, Intel Xeon).", "r²SCAN+rVV10 forces in two fields along the normal in VASP, after a rough warm-up in PBEsol (166 atoms): 1,516 s on 32 vCPUs (AMD EPYC).", "rev-vdW-DF2 relaxation in VASP, after a rough warm-up in PBEsol (166 atoms): 2,995 s on 16 vCPUs (AMD EPYC).", "rev-vdW-DF2 force constants and dipole derivatives by finite differences in VASP, after a rough warm-up in PBEsol, 2 runs (166 atoms): 8,515 to 18,255 s each on 16 vCPUs (AMD EPYC, Intel Xeon).", "rev-vdW-DF2 forces in two fields along the normal in VASP, after a rough warm-up in PBEsol (166 atoms): 1,686 s on 16 vCPUs (AMD EPYC).", "PBEsol relaxation in VASP, after a rough warm-up in PBEsol (166 atoms): 1,892 s on 16 vCPUs (AMD EPYC).", "PBEsol force constants and dipole derivatives by finite differences in VASP, after a rough warm-up in PBEsol, 2 runs (166 atoms): 7,840 to 9,143 s each on 16 vCPUs (AMD EPYC, Intel Xeon).", "PBEsol Born charges by perturbation theory in VASP, after a rough warm-up in PBEsol (166 atoms): 9,379 s on 16 vCPUs (AMD EPYC).", "PBEsol forces in two fields along the normal in VASP, after a rough warm-up in PBEsol (166 atoms): 992 s on 16 vCPUs (AMD EPYC)."]}